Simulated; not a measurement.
{"formula": "C14H10O2N2Cl2", "space_group": "P-1", "property": "refractive index and optical absorption", "method": {"name": "r²SCAN+rVV10 by independent particles, moved to HSE06's gap, without excitons, local fields, phonons or spin–orbit coupling", "program": "dft", "known_error": "In our tests on three crystals of molecules or rare-gas atoms the refractive index was 6 to 9% too high, partly because their relaxed cells are denser than the measured ones."}, "notes": ["Local fields, which are strong in a molecule or a molecular ion, would lower the index most along its bonds, and can halve the birefringence, though they hardly changed a carbonate's.", "The onsets rest on HSE06's gap, which is too narrow in such crystals, and leave out excitons, which lower a real edge and so take back much of that error, or reverse it. In our two tests, that gap lay 0.3 and 0.4 eV above the measured edge of absorption.", "Coordinates of k are in the reciprocal axes of the conventional cell."], "caution": "The crystal's structure or ground state is in some doubt; see the notes after the results.", "values": {"refractive_index_at_long_wavelengths": 1.99, "electronic_permittivity": 3.98, "refractive_index_at_589_nm": 2.21, "refractive_index_at_589_nm_by_polarisation": {"at 18° from b": 1.55, "at 21° from a": 2.03, "at 24° from c": 2.84}, "birefringence_at_long_wavelengths": 0.894, "birefringence_at_589_nm": 1.297, "abbe_number": null, "onset_of_direct_absorption_at_1_per_μm_eV": 2.72, "onset_above_band_gap_eV": 0.12, "onset_of_direct_absorption_at_10_per_μm_eV": 2.74, "direct_absorption_at_589_nm_per_μm": 0, "efficiency_of_an_ideal_solar_cell_0.5_μm_thick_by_direct_absorption_percent": 8.0}, "structure": {"cell": {"a": 5.981, "b": 7.032, "c": 7.624, "alpha": 77.76, "beta": 83.51, "gamma": 82.63}, "sites": [["C", "2i", 0.0506, 0.1803, 0.1112], ["C", "2i", 0.0598, 0.6336, 0.2347], ["C", "2i", 0.1114, 0.078, 0.2857], ["C", "2i", 0.161, 0.2847, 0.7948], ["C", "2i", 0.1745, 0.7382, 0.9188], ["C", "2i", 0.2172, 0.1943, 0.9652], ["C", "2i", 0.2256, 0.6438, 0.0921], ["H", "2i", 0.1033, 0.5626, 0.3688], ["H", "2i", 0.2867, 0.0163, 0.3014], ["H", "2i", 0.2721, 0.8267, 0.6734], ["H", "2i", 0.3895, 0.134, 0.989], ["H", "2i", 0.3964, 0.5778, 0.115], ["O", "2i", 0.3409, 0.7509, 0.785], ["N", "2i", 0.04, 0.9453, 0.5778], ["Cl", "2i", 0.3658, 0.2972, 0.6127]], "relaxed_in": "r²SCAN+rVV10", "starting_structure": "a measured one from the Crystallography Open Database"}, "ground_state": {"method": "r²SCAN+rVV10", "program": "dft", "energy_above_hull_meV_per_atom": 334, "magnetic_order": "none"}, "notes_on_the_results": {"notes": ["Every transition is moved up by 0.67 eV, which makes the least direct gap 2.72 eV, as in HSE06. The band gap in HSE06 is 2.60 eV, and without phonons nothing is absorbed between the two.", "The transition across r²SCAN+rVV10's least direct gap, at the zone-boundary point k = (0.5, 0, 0.5), is allowed: its Kane energy 2|p|²/m is 1.61 eV, as a mean over polarisations.", "Some polarisation reaches 1 per μm at 2.72 eV, and at 3.99 eV all of them do, a spread of 1.27 eV. The first polarisation lies at 25° from c and the last at 36° from a, 67° apart.", "Up to 10 eV, the mean ε₂, smoothed by 0.1 eV, has 7 peaks, of which the lowest in energy and the most prominent are 5.6 at 3.0 eV, 4.4 at 4.0 eV, 2.9 at 5.2 eV and 2.8 at 5.9 eV.", "The mean index rises by 0.3651 from 656 to 486 nm, for an Abbe number of 3.3, which doesn't count, since the crystal absorbs at or near those wavelengths.", "Sunlight (AM1.5G) offers 5.1 mA/cm² above the band gap of 2.60 eV, of which a film 500 nm thick on a mirror, with no reflection at its front, absorbs 3.8 by direct transitions. With only the radiative loss of a perfect absorber with that gap, a film's efficiency would be 8.0%.", "The remaining notes are on the crystal's structure and ground state.", "Its volume ends 6% smaller than in the measured structure from which it began. The calculation leaves out thermal and zero-point expansion.", "In our tests on crystals of molecules, so narrow a gap in r²SCAN+rVV10 was typically 25 to 40% narrower than HSE06's, which may itself be too narrow."]}, "run_times": {"this_property": ["HSE06 single point with band energies (30 atoms, 36 k-points, bands at 6 k-points): 33 s on 16 vCPUs (Intel Xeon).", "r²SCAN+rVV10 single point with independent-particle optics (30 atoms, 60 k-points, 126 bands, k·p interpolation between the k-points): 12 s on 16 vCPUs (AMD EPYC).", "r²SCAN+rVV10 single point with independent-particle optics (30 atoms, 60 k-points, 1 k-point for the optics, 40 empty bands): 36 s on 16 vCPUs (Intel Xeon).", "Together these used 22 vCPU-minutes."]}}